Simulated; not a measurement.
{"formula": "Nb2V4Ga3C3", "space_group": "C2/c", "property": "electric field gradients and quadrupole couplings", "method": {"name": "r²SCAN", "program": "dft", "known_error": "In our tests on 74 crystals, 83 quadrupole couplings of various elements lay typically 10% from the measured ones, and within 25% four times in five, though small ones can be far off."}, "notes": ["The gradients are for atoms at rest. Vzz is the tensor's principal value of largest size. A coupling is the size of eQVzz/h, for the isotope's tabulated quadrupole moment Q (Stone, IAEA, INDC(NDS)-0833, 2021). A site's number counts its element's sites in the structure's order."], "structure": {"cell": {"a": 8.998, "b": 5.197, "c": 13.251, "beta": 103.21}, "sites": [["Nb", "8f", 0.0486, 0.0822, 0.9006], ["V", "8f", 0.1111, 0.4145, 0.082], ["V", "8f", 0.2235, 0.418, 0.418], ["Ga", "4e", 0, 0.5231, 0.25], ["Ga", "8f", 0.197, 0.1133, 0.2507], ["C", "4c", 0.25, 0.25, 0], ["C", "8f", 0.0846, 0.2537, 0.4999]], "relaxed_in": "r²SCAN", "starting_structure": "a calculated one from the Open Quantum Materials Database"}, "values": {"sites": {"Nb": {"Vzz_1e21_V_per_m2": 2.25, "asymmetry": 0.31, "isotope": "93Nb", "quadrupole_coupling_size_MHz": 17.4, "highest_NQR_line_MHz": 2.88}, "V1": {"Vzz_1e21_V_per_m2": 1.12, "asymmetry": 0.53, "isotope": "51V", "quadrupole_coupling_size_MHz": 1.41, "highest_NQR_line_MHz": 0.293}, "V2": {"Vzz_1e21_V_per_m2": 1.13, "asymmetry": 0.56, "isotope": "51V", "quadrupole_coupling_size_MHz": 1.43, "highest_NQR_line_MHz": 0.295}, "Ga1": {"Vzz_1e21_V_per_m2": -12.2, "asymmetry": 0.31, "Vzz_axis": "at 36° to its shortest bond (to V)", "isotope": "69Ga", "quadrupole_coupling_size_MHz": 50.6, "highest_NQR_line_MHz": 25.7}, "Ga2": {"Vzz_1e21_V_per_m2": -12.2, "asymmetry": 0.32, "Vzz_axis": "at 36° to its shortest bond (to V)", "isotope": "69Ga", "quadrupole_coupling_size_MHz": 50.6, "highest_NQR_line_MHz": 25.7}, "C1": {"Vzz_1e21_V_per_m2": 0.36, "asymmetry": 0.26}, "C2": {"Vzz_1e21_V_per_m2": 0.21, "asymmetry": 0.68}}}, "ground_state": {"method": "r²SCAN", "program": "dft", "energy_above_hull_meV_per_atom": 3, "magnetic_order": "none"}, "notes_on_the_results": {"notes": ["By Löwdin's projections, Ga1's p orbital along the axis of Vzz holds 1.01 electrons, and the two across it 0.69 each on average; Ga2's p orbital along the axis of Vzz holds 1.01 electrons, and the two across it 0.69 each on average. These counts move charge from anions to cations, so they compare only between sites with like neighbours, and to about 0.03 electron. In our tests such counts followed large changes of a gradient, but not always those of about 10%.", "At Nb, V1, V2, C1 and C2, a coarser mesh of k-points may change the gradient by up to a quarter, or by 0.04 × 10²¹ V/m² where it is small."]}, "run_times": {"this_property": ["r²SCAN single point with electric field gradients, 2 runs (24 atoms): 27 s (297 k-points) and 48 s (676 k-points) on 16 vCPUs (AMD EPYC).", "r²SCAN single point (24 atoms, 297 k-points): 42 s on 16 vCPUs (AMD EPYC).", "Together these used 31 vCPU-minutes."]}}